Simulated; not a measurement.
{"formula": "PdAl", "space_group": "Pm-3m", "property": "relaxed structure and ground state", "method": {"name": "AM05", "program": "VASP 6.6.1", "in_general": "The crystal is relaxed with density functional theory in VASP, a plane-wave PAW code, using AM05, a GGA functional, with spin. DFT starts from a learned potential's guess (PET-MAD or PET-OMat) where that lies near the starting structure, and from the starting structure too where the guess goes far. A few collinear magnetic orders are tried wherever a moment survives, and the relaxation keeps the starting symmetry unless such an order lowers it. All this is at 0 K, for perfectly ordered crystals, without zero-point energy, spin–orbit coupling, a Hubbard U or long-range dispersion forces. VASP gives the energies, forces and stresses, and our own optimiser moves the atoms and the cell, with the stress corrected for the finite cutoff."}, "structure": {"cell": {"a": 3.04}, "sites": [["Pd", "1a", 0, 0, 0], ["Al", "1b", 0.5, 0.5, 0.5]], "relaxed_in": "AM05", "starting_structure": "a calculated one from the Materials Project", "before_relaxation": {"space_group": "Pm-3m", "cell": {"a": 3.051}, "sites": [["Pd", "1a", 0, 0, 0], ["Al", "1b", 0.5, 0.5, 0.5]]}}, "values": {"volume_Å3_per_atom": 14.05, "density_g_per_cm3": 7.88, "formation_energy_eV_per_atom": -0.901, "band_gap_eV": 0.0, "magnetic_order": "none"}, "notes_on_the_results": {"notes": ["Relaxed PdAl: space group Pm-3m, 2 atoms in the primitive cell, 14.05 Å³ per atom, 7.88 g/cm³", "Neighbours: Pd has 8 Al at 2.63 Å and 6 Pd at 3.04 Å. Al has 8 Pd at 2.63 Å and 6 Al at 3.04 Å.", "Formation energy: −0.901 eV per atom, from fcc Pd (space group Fm-3m) and fcc Al (space group Fm-3m).", "Magnetism: no moments. No lower state came from starting with parallel spins.", "Band gap (AM05): none, so it is a metal. The density of states at the Fermi level, averaged over about 0.1 eV, is 0.31 per eV per atom."]}, "run_times": {"this_calculation": ["VASP, AM05 single point, 3 runs (2 atoms, light settings): from 7 s (1,372 k-points) to 10 s (1,372 k-points, spin-polarised) on 16 vCPUs, summing to 27 s.", "The learned potential PET-OMat, finite-difference Hessian to precondition DFT's relaxation, 2 runs (2 atoms): 8 s each on 4 vCPUs (AMD EPYC).", "VASP, AM05 relaxation, 2 runs (2 atoms, 3 steps): 22 s (13×13×13 k-mesh) and 25 s (4,000 k-points) on 16 vCPUs (AMD EPYC).", "VASP, AM05 single point with band energies (2 atoms, 1,458 k-points, bands at 140 k-points): 14 s on 16 vCPUs (Intel Xeon).", "Together these used 25 vCPU-minutes."]}}